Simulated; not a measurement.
{"formula": "Lu3CuO6", "space_group": "P-1", "property": "phonon spectrum", "method": {"name": "harmonic phonons by finite displacements in r²SCAN", "program": "The DFT code for the forces and phonopy 4.13 for the interpolation, with our own scripts for the force constants and sums", "known_error": "In our tests of r²SCAN on insulators without moments, the highest optical frequency at Γ, without any longitudinal shift, was typically 1.3% from the measured one (91 crystals) and the entropy at 298 K 1.2% (62), with nine in ten within about 6 and 4%, but one soft polar mode was 30% too low."}, "notes": ["The force constants are from frozen waves at 8 distinct wavevectors, on a superlattice that is at least 6 Å across.", "The LO–TO splitting is from Born charges and ε∞ found by perturbation theory with r²SCAN.", "The optical frequencies at Γ are without the shift of the longitudinal modes.", "On a superlattice under 10 Å across the displacements may be off by 5% or more, since it has few of the long waves on which they rest.", "The sums over the modes are given whether or not the crystal survives to each temperature, and leave out anharmonicity and thermal expansion.", "An instability between the calculated wavevectors could be missed, as could a weak one to a uniform strain.", "The Debye temperature is that of a Debye spectrum with the same mean frequency, and can lie far from the usual one, which rests on the sound waves.", "The dispersion's lines are in the reciprocal axes of the conventional cell, and run from Γ up to the wave that doubles the primitive cell. A point with * is interpolated, which is least sure for the lowest branches, and can make a real mode imaginary. At ζ = 0 the longitudinal modes have their shift for that direction. On a superlattice under 10 Å across, a low mode with * can be off by half or more, as one was in our test of HfVGe.", "Wavevectors q are in the reciprocal axes of the conventional cell.", "The remaining notes are on the crystal's structure and ground state.", "In our tests on oxides and fluorides of Cu or Ag that is beyond divalent, the gap in r²SCAN was typically 45 to 65% narrower than HSE06's, which may itself be too wide."], "structure": {"cell": {"a": 3.459, "b": 5.314, "c": 6.786, "alpha": 90.28, "beta": 102.15, "gamma": 91.86}, "sites": [["Lu", "1a", 0, 0, 0], ["Lu", "2i", 0.3912, 0.4658, 0.7314], ["Cu", "1b", 0, 0, 0.5], ["O", "2i", 0.1253, 0.8111, 0.2967], ["O", "2i", 0.155, 0.3019, 0.3939], ["O", "2i", 0.4742, 0.7417, 0.9729]], "relaxed_in": "r²SCAN", "starting_structure": "a calculated one, made by putting other elements into a structure from the Materials Project or the Crystallography Open Database and relaxing it with the learned potential PET-OMat"}, "values": {"has_imaginary_modes": false, "highest_frequency_cm-1": 674, "optical_frequencies_at_gamma_cm-1": [82, 106, 108, 128, 152, 168, 184, 214, 228, 286, 312, 317, 334, 370, 375, 380, 389, 394, 425, 465, 477, 490, 537, 579, 619, 642, 649], "highest_longitudinal_frequency_at_gamma_cm-1": 663, "frequencies_at_zone_boundary_cm-1": {"q = (1/2, 0, 1/2)": [28, 109, 113, 114, 128, 135, 156, 176, 194, 195, 207, 220, 277, 334, 337, 347, 357, 360, 371, 419, 425, 473, 483, 505, 524, 544, 591, 597, 606, 645], "q = (1/2, 0, 0)": [34, 103, 107, 122, 124, 133, 168, 172, 181, 197, 204, 235, 266, 294, 318, 334, 370, 378, 399, 412, 466, 471, 476, 502, 517, 556, 579, 605, 617, 624], "q = (1/2, 1/2, 1/2)": [44, 101, 111, 112, 133, 147, 157, 174, 180, 200, 202, 239, 266, 308, 334, 350, 386, 396, 418, 439, 444, 447, 480, 491, 524, 561, 562, 576, 598, 640], "q = (0, 1/2, 1/2)": [47, 70, 88, 101, 102, 123, 136, 170, 171, 180, 211, 255, 258, 300, 318, 358, 380, 381, 389, 412, 433, 442, 468, 473, 531, 561, 587, 605, 607, 674], "q = (1/2, 1/2, 0)": [50, 93, 97, 118, 120, 153, 164, 175, 178, 198, 219, 239, 260, 294, 313, 344, 410, 412, 424, 434, 441, 452, 476, 506, 532, 542, 568, 568, 612, 624], "q = (0, 0, 1/2)": [55, 66, 73, 77, 92, 116, 131, 134, 169, 191, 226, 238, 296, 320, 321, 335, 353, 358, 385, 395, 418, 440, 464, 482, 527, 572, 579, 614, 647, 666], "q = (0, 1/2, 0)": [55, 70, 73, 85, 106, 122, 132, 161, 167, 184, 210, 248, 254, 298, 303, 363, 383, 385, 399, 402, 434, 439, 453, 488, 539, 561, 599, 601, 623, 661]}, "dispersion_cm-1": {"(ζ, 0, 0)": {"ζ = 0": [0, 0, 0, 83, 106, 109, 128, 152, 177, 184, 215, 228, 286, 312, 318, 366, 375, 380, 389, 394, 425, 459, 477, 480, 526, 537, 580, 619, 648, 649], "ζ = 1/4*": [49, 62, 79, 118, 119, 131, 142, 153, 177, 192, 211, 225, 288, 311, 324, 337, 357, 367, 392, 409, 448, 463, 479, 502, 522, 543, 583, 614, 629, 636], "ζ = 1/2": [34, 103, 107, 122, 124, 133, 168, 172, 181, 197, 204, 235, 266, 294, 318, 334, 370, 378, 399, 412, 466, 471, 476, 502, 517, 556, 579, 605, 617, 624]}, "(0, ζ, 0)": {"ζ = 0": [0, 0, 0, 89, 106, 108, 128, 153, 169, 184, 214, 241, 286, 312, 329, 352, 375, 379, 386, 389, 403, 425, 477, 484, 520, 537, 619, 636, 642, 649], "ζ = 1/4*": [36, 44, 76, 94, 98, 108, 136, 144, 168, 184, 217, 250, 267, 300, 320, 357, 379, 384, 390, 397, 422, 432, 457, 493, 523, 545, 607, 626, 636, 653], "ζ = 1/2": [55, 70, 73, 85, 106, 122, 132, 161, 167, 184, 210, 248, 254, 298, 303, 363, 383, 385, 399, 402, 434, 439, 453, 488, 539, 561, 599, 601, 623, 661]}, "(0, 0, ζ)": {"ζ = 0": [0, 0, 0, 90, 106, 108, 128, 156, 170, 184, 225, 244, 286, 312, 328, 354, 375, 380, 384, 389, 403, 425, 467, 477, 537, 558, 589, 619, 649, 656], "ζ = 1/4*": [33, 38, 61, 89, 93, 112, 116, 166, 171, 177, 226, 242, 289, 314, 330, 347, 355, 370, 382, 398, 411, 432, 467, 479, 532, 564, 585, 616, 648, 662], "ζ = 1/2": [55, 66, 73, 77, 92, 116, 131, 134, 169, 191, 226, 238, 296, 320, 321, 335, 353, 358, 385, 395, 418, 440, 464, 482, 527, 572, 579, 614, 647, 666]}}, "density_of_states": {"bin_width_cm-1": 40, "percent_of_modes": [1, 4, 10, 8, 10, 5, 4, 5, 6, 9, 7, 7, 4, 6, 5, 6, 3]}, "mean_frequency_cm-1": 330, "mean_frequency_by_element_cm-1": {"Lu": 135, "Cu": 278, "O": 436}, "debye_temperature_of_the_mean_frequency_K": 633, "widest_gap_cm-1": 0, "zero_point_energy_meV_per_atom": 61.3, "vibrational_free_energy_meV_per_atom": {"50 K": 61, "100 K": 59, "200 K": 49, "298 K": 30, "600 K": -63, "1000 K": -242}, "vibrational_entropy_J_per_K_mol_atoms": {"50 K": 1.9, "100 K": 5.9, "200 K": 14.3, "298 K": 21.4, "600 K": 36.7, "1000 K": 48.9}, "isochoric_heat_capacity_J_per_K_mol_atoms": {"50 K": 3.6, "100 K": 8.5, "200 K": 15.8, "298 K": 19.7, "600 K": 23.4, "1000 K": 24.4}, "isochoric_specific_heat_at_298_K_J_per_g_K": 0.288, "mean_on_site_force_constant_N_per_m": {"Lu": 240, "Cu": 380, "O": 195}, "rms_displacement_along_one_axis_at_298_K_Å": {"Lu": 0.073, "Cu": 0.062, "O": 0.077}, "rms_displacement_along_one_axis_at_0_K_Å": {"Lu": 0.03, "Cu": 0.035, "O": 0.053}, "rms_displacement_by_axis_at_298_K_Å": {"Lu": {"a": 0.06, "b": 0.072, "c": 0.082}, "Cu": {"a": 0.067, "b": 0.058, "c": 0.058}, "O": {"a": 0.078, "b": 0.073, "c": 0.079}}}, "ground_state": {"method": "r²SCAN", "program": "dft", "energy_above_hull_meV_per_atom": 25, "magnetic_order": "none"}, "notes_on_the_results": {"notes": ["The zone's boundary is listed only where a wave doubles the cell. The softest mode there has 92% of its kinetic energy on Lu. Lu moves furthest.", "The spectrum has no gap wider than 6 cm⁻¹."]}, "run_times": {"this_property": ["r²SCAN single point, 151 runs: from 15 s (10 atoms, 480 k-points) to 2.1 min (20 atoms, 240 k-points) on 16 vCPUs, summing to 99 min.", "r²SCAN DFPT permittivity and Born charges with their ground state (10 atoms, 192 k-points, further k-points of its own for the field's response): 51 s on 16 vCPUs (AMD EPYC).", "phonopy, phonon spectrum and thermal properties from given force constants (10 atoms): 4 s on 4 vCPUs (AMD EPYC).", "phonopy, phonon density of states from given force constants (10 atoms): 3 s on 4 vCPUs (AMD EPYC).", "phonopy, phonon dispersion from given force constants (10 atoms): 2 s on 4 vCPUs (AMD EPYC).", "Together these used 27 vCPU-hours."]}}